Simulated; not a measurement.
{"step": "CHCHCHCH(C)O* → CHCCHCH(C)O* + H*", "face": "Mo(111)", "about": "Part of a network of reactions for the thermal atomic layer deposition of Mo on itself. The slab was cut from the crystal at rev-vdW-DF2's lattice (a = 3.149 Å), and is 9.7 Å thick, with its lowest 50% of atoms held. In rev-vdW-DF2 its surface energy is 8% above that of the lowest face that was tried, (110). In rev-vdW-DF2's tests of this slab with Cl, CO and an adatom, a finer k-mesh than the energies' moved an energy of adsorption by up to 0.03 eV (1.5%), a wider cell (where the site was the same) by 0.010 eV (0.6%), and more held layers by 0.06 eV (3.7%), where the percentages are of those energies' mean size.", "method": "Plane-wave PAW DFT in our DFT code. rev-vdW-DF2 made the structures and vibrations, from starts that learned potentials proposed, and r²SCAN+rVV10, optB88-vdW and RPBE are single points on those structures. optB88-vdW is close kin to rev-vdW-DF2, so their agreement shows little, and RPBE has no dispersion, so it binds large fragments too weakly. A star marks what is adsorbed. Each fragment is alone in its cell on a clean face, where a film that grows is crowded and rough. Energies are electronic, with no zero-point energy unless they say so. The slab is Mo84, with its lowest 42 atoms held, in a cell of 1.20 nm² by 25 Å, with a dipole correction. Its k-mesh is 2×2 shifted for structures and 3×3 shifted for energies, which are extrapolated from a Gaussian smearing of 0.2 eV. Each energy had a search for lower electronic states. rev-vdW-DF2's also tested for a magnet, and the other methods have spin only where it found one. Wavenumbers are with the slab held still, so by the reduced mass the stretch of a bond to one of its atoms is too low, by up to about half where that atom is much the lighter. Reactants and products are each at their lowest found, and apart, from runs that aren't among those timed here. Atoms count as bonded within 1.22 times the sum of their covalent radii plus 0.1 Å, and hollows of different stacking aren't told apart.", "search": "The learned potential PET-MAD began 18 scans and 40 guesses with the bonds half made, and refined the lowest, which it also tried at 24 other places. Another learned potential climbed from 32 copies of the lowest tops. DFT tried 3 of the lowest paths, and a lower one may exist. Moves between sites and conformers are taken to be faster than the step. One calculator jumped between all these structures, which is the likely cause of any warning on its trajectory's energy.", "known_errors": ["Against 15 barriers of small molecules on Ru, Rh, Ir and NiAl, derived from measurements (three are those of functionals that match molecular beams, one of them RPBE), the mean absolute error was 0.41 eV (46% of the mean size) in rev-vdW-DF2, 0.50 (55%) in r²SCAN+rVV10, 0.35 (39%) in optB88-vdW and 0.16 (18%) in RPBE. On average rev-vdW-DF2 put the 7 from the gas 0.56 eV (77%) too low, the 5 splittings on the surface 0.29 eV (31%) too low and the 3 recombinations 0.28 eV (22%) too high. In rev-vdW-DF2, 29 differences between them of over 0.2 eV (0.87 on average) were 58% off, and 86% had the right sign. So rev-vdW-DF2 missed our pass mark (0.2 eV and 25%, with differences under 50% off and 85% right in sign). RPBE met it. Trends between faces are barely tested. No measured case had a halogen, a precursor or a large ligand, or was on Mo or a silicide.", "A random 162 steps were searched again on PET-MAD alone, about three times as hard and from another seed. In rev-vdW-DF2 its top was over 0.1 eV lower (about 14% of a typical barrier) in 24, and that much higher in 11. Only 10 of the lower ones were converged saddles that lead to the products, and those were at most 0.5 eV lower.", "As a test of the program alone, VASP made r²SCAN+rVV10 single points on the same structures for 1099 steps of smaller fragments without spin. Its barriers differed from our DFT code's by a mean 0.004 eV (0.6% of their mean size), and by at most 0.03."], "outcome": "The top is a saddle that was converged on DFT's forces, with a negative curvature along its mode. DFT relaxations from its two sides gave the structures before and after it. Those could stop at 0.05 eV/Å, so either may be a shelf and no true minimum.", "top_above_the_reactants_eV": {"rev-vdW-DF2": 0.84, "r²SCAN+rVV10": 0.89, "optB88-vdW": 0.92, "RPBE": 0.88, "range": "0.08 eV, 9% of their mean size (0.08 eV without RPBE)"}, "reaction_energy_eV": {"rev-vdW-DF2": 0.03, "r²SCAN+rVV10": 0.0, "optB88-vdW": 0.1, "RPBE": 0.1, "range": "0.10 eV, of values near zero (0.10 eV without RPBE)", "signs": "too near zero to tell"}, "rates": {"about": "By transition-state theory, at kT/h over the highest in free energy of the top and the two sides, with no tunnelling, diffusion or count of equivalent paths. Where two fragments meet, a constant is per site, and is to be multiplied by both coverages. The adsorbate's atoms vibrate harmonically on a rigid slab, with imaginary modes and those under 50 cm⁻¹ raised to that, which understates the entropy of what is loosely bound.", "°C": [200, 300, 400], "forward": {"rev-vdW-DF2_zero_point_change_to_the_top_eV": -0.17, "rev-vdW-DF2_prefactor_over_the_top_at_300_°C_per_s": "9.1e+12", "log10_rate_constant_per_s": {"rev-vdW-DF2": [5.8, 7.1, 8.1], "r²SCAN+rVV10": [5.2, 6.6, 7.7], "optB88-vdW": [4.9, 6.4, 7.4], "RPBE": [5.3, 6.7, 7.7], "range": [0.9, 0.7, 0.7], "range_without_RPBE": [0.9, 0.7, 0.7]}}, "backward": {"rev-vdW-DF2_zero_point_change_to_the_top_eV": -0.01, "rev-vdW-DF2_prefactor_over_the_top_at_300_°C_per_s": "5.7e+12", "log10_rate_constant_per_s": {"rev-vdW-DF2": [4.3, 5.8, 6.8], "r²SCAN+rVV10": [3.4, 5.0, 6.2], "optB88-vdW": [4.1, 5.7, 6.8], "RPBE": [4.5, 6.0, 7.0], "range": [1.1, 1.0, 0.8], "range_without_RPBE": [0.9, 0.8, 0.6]}}}, "in_rev-vdW-DF2": {"apart": {"CHCHCHCH(C)O*": "C to 4 Mo; C to 1 Mo (×2); O to 2 Mo; C to 2 Mo (×2)", "CHCCHCH(C)O*": "C to 4 Mo; C to 1 Mo (×2); O to 2 Mo; C to 3 Mo (×2)", "H*": "H to 2 Mo"}, "along_the_path": {"before": {"eV_against_the_top_on_the_structures_mesh": -0.51, "parting_C7–H8_Å": 1.11, "bonded": "C to 4 Mo; C to 1 Mo (×2); O to 2 Mo; C to 2 Mo; C to 3 Mo"}, "top": {"eV_against_the_top_on_the_structures_mesh": 0.0, "parting_C7–H8_Å": 1.7, "bonded": "C to 4 Mo; C to 1 Mo (×2); O to 2 Mo; C to 2 Mo (×2); H to 1 Mo"}, "after": {"eV_against_the_top_on_the_structures_mesh": -0.72, "parting_C7–H8_Å": 3.62, "bonded": "C to 4 Mo; C to 1 Mo (×2); O to 2 Mo; C to 2 Mo (×2); H to 2 Mo"}}, "at_the_top": {"bonds_to_the_slab_Å": {"C1–Mo(s)": [2.17, 2.18, 2.18, 2.33], "C2–Mo(s)": [2.69], "O4–Mo(s)": [2.07, 2.18], "C5–Mo(s)": [2.22], "C7–Mo(s)": [2.16, 2.29], "H8–Mo(s)": [1.78], "C9–Mo(s)": [2.23, 2.23]}, "own_bonds_Å": {"C1–C2": 1.53, "C2–O4": 1.5, "C2–C5": 1.51, "C5–C7": 1.44, "C7–C9": 1.4}, "bader_charge_e": -2.7, "bader_charges_e": {"C1": -0.96, "C2": 0.41, "O4": -1.02, "C5": -0.18, "C7": -0.37, "C9": -0.47}, "work_function_eV": {"clean": 4.27, "with_it": 4.23}, "d_band_centre_of_the_bonded_atoms_when_clean_eV": -0.16, "largest_move_of_a_slab_atom_Å": 0.16, "wavenumbers_cm-1": "837i 193 252 265 308 356 362 383 428 435 522 524 554 569 648 695 724 785 836 951 1029 1055 1184 1221 1260 1433 1632 2868 2918 2965", "structure_Å": "C1 0.00 0.00 0.49; C2 0.94 0.36 1.65; H3 0.37 0.52 2.58; O4 1.48 1.72 1.31; C5 2.12 -0.55 1.88; H6 2.69 -0.28 2.79; C7 2.30 -1.89 1.39; H8 3.98 -1.97 1.13; C9 1.85 -3.21 1.42; H10 1.06 -3.45 2.16; Mo(s) 0.90 -0.08 -1.50; Mo(s) -1.79 0.41 -0.67; Mo(s) -0.07 2.29 0.06; Mo(s) -0.80 -1.97 0.06; Mo(s) 2.54 1.93 -0.58; Mo(s) 3.46 -0.59 0.11; Mo(s) 1.72 -2.57 -0.71; Mo(s) 2.47 -4.89 0.10"}}, "run_times": ["a search for a fragment's poses with the learned potential PET-MAD (94 atoms): 378 s on 16 vCPUs (Intel Xeon).", "a search for a step's saddles with the learned potential PET-MAD (94 atoms): 672 s on 16 vCPUs (Intel Xeon).", "rev-vdW-DF2 search for a saddle and its ends in our DFT code, with the learned potential PET-MAD choosing the steps (94 atoms): 3,613 s on 16 vCPUs (Intel Xeon).", "rev-vdW-DF2 relaxation of a slab in our DFT code (84 atoms): 71 s on 16 vCPUs (Intel Xeon).", "rev-vdW-DF2 single point on a slab in our DFT code, with a search for lower electronic states, 3 runs (84 to 94 atoms): 55 to 929 s each on 16 vCPUs (AMD EPYC, Intel Xeon).", "r²SCAN+rVV10 single point on a slab in our DFT code, with a search for lower electronic states, 2 runs (84 to 94 atoms): 183 to 360 s each on 16 vCPUs (AMD EPYC, Intel Xeon).", "optB88-vdW single point on a slab in our DFT code, with a search for lower electronic states, 2 runs (84 to 94 atoms): 81 to 242 s each on 16 vCPUs (Intel Xeon).", "RPBE single point on a slab in our DFT code, with a search for lower electronic states, 2 runs (84 to 94 atoms): 82 to 168 s each on 16 vCPUs (AMD EPYC, Intel Xeon).", "searches for saddles and their ends with a learned potential, and not DFT (94 atoms): 28 s on one shared H100.", "rev-vdW-DF2 force constants of an adsorbate by finite differences in our DFT code, 2 runs (94 atoms): 688 to 1,333 s each on 16 vCPUs (AMD EPYC, Intel Xeon)."]}